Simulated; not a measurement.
{"molecule": "In(NMe3)", "what": "The cross section and rate for the ionisation of (trimethylamine)indium by electrons, with its polarisability, in the gas", "formula": "C3H9InN", "ligands": {"NMe3": "trimethylamine"}, "about": "Each species is calculated as one molecule in vacuum, in its lowest form found. Molecules are chosen to fill series, and some have never been made.", "series": ["The ions of M(NMe3), in the gas", "The ions of InL (L neutral), in the gas", "The ions of InHₙ(NMe3), in the gas", "The ions of InMeₙ(NMe3), in the gas", "The ions of InClₙ(NMe3), in the gas"], "method": {"structure": "The lowest form found of the neutral, a doublet, from starts that the learned potential OrbMol-v2 proposed. It was relaxed in ωB97X-D3(BJ), in PySCF.", "cross_section": "The binary-encounter-Bethe (BEB) model of Kim and Rudd (Phys. Rev. A 50, 3954), a formula with no fitted constant, on the binding and kinetic energies of Hartree–Fock orbitals from PySCF 2.15.1. Those are in def2-TZVP. The level with the largest share (100%) of the orbital that ωB97X-D3(BJ)'s ion lacks is moved to ωB97M-V's vertical ionisation energy, as is any that lies above that, and the others keep Hartree–Fock's energies, which are often too deep. The rates depend strongly on those levels, so they're rougher than the peak. It's the total over all the ions that a collision gives, but leaves out excitation followed by autoionisation. Orbitals of like energies are listed together. Atoms beyond Ne have that basis uncontracted, and SBKJC core potentials, after Huo and Kim (Chem. Phys. Lett. 319, 576). Ionisation from those cores is left out.", "on_G₀W₀'s_levels": "The same sum, on ωB97X-D3(BJ)'s orbitals in that basis, with their binding energies from PySCF's G₀W₀ (density-fitted, by analytic continuation), and with no level moved. Each estimates a band of the photoelectron spectrum, without spin–orbit coupling, though beyond about 20 eV a real band often breaks up into satellites. Levels that DFT puts deeper than 40 eV only keep DFT's energies, and are marked so. A level's make-up is Löwdin's, in the free atoms' orbitals. Each spin has levels of its own, which only roughly stand for the ion's multiplets.", "dipole_and_polarisability": "ωB97M-V without its VV10 term, in PySCF, with all electrons in x2c-TZVPPall and diffuse functions. The polarisability is the electronic part alone, from the dipole in small static fields."}, "checks_against_measurements": ["On 13 measured peak cross sections of main-group molecules (etchants, CO2 and halides of Si, Ga, Ge and Sn), BEB on Hartree–Fock's levels is off by a mean of 1.54 Å² (20.6%), and it misses the limits that were set beforehand (20% in values, 50% in their differences, and 85% of those with the right sign). Its mean signed error is -9.8%, and its largest is 3.71 Å². Its differences between related molecules are 38% off, and 10 of the 11 that are clearly not zero have the right sign. On those 13, BEB on G₀W₀'s levels is off by 22.7%, and misses the limits too. On 7 more (alcohols, oxides of nitrogen and C2H2), which are too few to judge, the two are off by 12.5% and 20.6%, or 16.1% and 19.5% with a rough value for SiMe4.", "The rates, and the cross sections away from the peak, aren't checked.", "On 240 measured photoelectron bands up to 20 eV, of 50 small closed-shell molecules with no metal (matched in order), G₀W₀ is off by a mean of 0.24 eV (1.6%) and at most 1.0 eV, which passes the limit of 3% that was set beforehand. On 58 measured first bands of closed shells, many with heavy atoms, G₀W₀ is off by a mean of 0.15 eV (1.3%) and at most 0.5 eV, which passes the limit of 3% that was set beforehand. Radicals' aren't checked.", "On 16 measured polarisabilities (of hydrides, halides, three metallocenes and OsO4), ωB97M-V is off by a mean of 0.31 Å³ (3.6%), which passes the limit of 6% that was set beforehand, as do its trends. It had no case like this one, so this counts as unchecked."], "vertical_ionisation_energy_eV": {"ωB97M-V": 4.76, "PBE0-D3(BJ)": 4.79, "r²SCAN-D4": 4.88, "B2GP-PLYP-D3(BJ)": 4.69, "CCSD(T)": 4.75}, "Hartree–Fock_orbitals_[binding_eV,kinetic_eV,electrons]": [[4.7, 11.0, 1, "moved to the ionisation energy"], [8.3, 21.8, 1], [9.3, 26.6, 1], [11.6, 36.9, 1], [11.9, 31.7, 1], [14.4, 35.3, 4], [14.7, 29.6, 2], [15.6, 27.8, 4], [17.9, 31.0, 4], [18.6, 26.8, 2], [22.7, 38.7, 2], [26.4, 109.9, 3], [26.5, 122.4, 5], [26.6, 50.8, 1], [26.6, 56.4, 1], [26.6, 83.4, 3], [26.8, 75.5, 1], [34.4, 46.5, 2], [96.0, 89.6, 6], [143.4, 59.8, 2], [306.7, 435.9, 6], [424.4, 601.9, 2]], "BEB_cross_section_Å²": {"8 eV": 2.18, "10 eV": 3.33, "12 eV": 4.34, "15 eV": 5.71, "20 eV": 8.39, "30 eV": 12.2, "50 eV": 15.3, "70 eV": 15.8, "100 eV": 15.1, "200 eV": 11.9, "500 eV": 7.05, "1000 eV": 4.31}, "its_peak": {"eV": 67, "Å²": 15.8}, "BEB_rate_coefficient_for_Maxwellian_electrons_m³_per_s": {"kT = 2 eV": {"value": 5e-15, "with_the_methods'_highest_and_lowest_ionisation_energies": [4.6e-15, 5.3e-15]}, "kT = 3 eV": {"value": 1.6e-14, "with_the_methods'_highest_and_lowest_ionisation_energies": [1.5e-14, 1.6e-14]}, "kT = 5 eV": {"value": 4.8e-14, "with_the_methods'_highest_and_lowest_ionisation_energies": [4.6e-14, 4.9e-14]}, "kT = 10 eV": {"value": 1.5e-13, "with_the_methods'_highest_and_lowest_ionisation_energies": [1.5e-13, 1.5e-13]}}, "on_G₀W₀'s_levels": {"G₀W₀_levels_[binding_eV,kinetic_eV,electrons,make-up]": [[4.6, 12.1, 1, "95% In 5p"], [8.5, 30.5, 1, "56% In 5s, 26% N 2p"], [8.9, 34.7, 1, "40% In 5s, 36% N 2p"], [10.8, 31.2, 1, "40% In 5s, 33% N 2p"], [11.2, 26.6, 1, "56% In 5s, 22% N 2p"], [13.6, 35.5, 4, "52% C 2p, 30% H 1s"], [13.9, 30.6, 2, "57% C 2p, 40% H 1s"], [14.7, 28.6, 4, "60% C 2p, 35% H 1s"], [16.6, 32.0, 4, "50% C 2p, 23% H 1s"], [16.9, 26.7, 2, "48% C 2p, 23% N 2p"], [20.4, 40.0, 2, "36% H 1s, 23% C 2p"], [23.0, 120.8, 10, "99% In 4d"], [23.6, 39.1, 4, "46% C 2s, 29% H 1s"], [29.3, 47.3, 2, "43% N 2s, 26% C 2s"], [83.8, 89.9, 6, "100% In 4p", "DFT's"], [126.9, 60.5, 2, "100% In 4s", "DFT's"], [280.6, 435.5, 6, "99% C 1s", "DFT's"], [393.2, 601.4, 2, "100% N 1s", "DFT's"]], "BEB_cross_section_Å²": {"8 eV": 2.26, "10 eV": 3.34, "12 eV": 4.37, "15 eV": 5.94, "20 eV": 9.05, "30 eV": 13.5, "50 eV": 16.9, "70 eV": 17.4, "100 eV": 16.6, "200 eV": 13.1, "500 eV": 7.73, "1000 eV": 4.72}, "its_peak": {"eV": 66, "Å²": 17.4}, "BEB_rate_coefficient_for_Maxwellian_electrons_m³_per_s": {"kT = 2 eV": 5.3e-15, "kT = 3 eV": 1.6e-14, "kT = 5 eV": 5.1e-14, "kT = 10 eV": 1.6e-13}, "agreement": "Its first level, at 4.65 eV, is within 1% of ωB97M-V's vertical ionisation energy without its spin–orbit shift. Its peak is 10% above that on Hartree–Fock's levels, and its rate at kT = 3 eV is 4% above theirs."}, "in_ωB97M-V": {"dipole_moment_D": 3.84, "mean_polarisability_Å³": 19.4}, "atoms_in_ωB97X-D3(BJ)_Å": "In 0.000 0.000 0.000; C -0.339 2.377 -2.345; N -0.017 0.952 -2.372; C -1.087 0.177 -2.993; C 1.266 0.708 -3.027; H -0.434 2.797 -3.366; H -1.283 2.529 -1.803; H 0.452 2.925 -1.811; H -1.245 0.458 -4.053; H -0.838 -0.895 -2.947; H -2.026 0.342 -2.442; H 2.062 1.251 -2.496; H 1.501 -0.366 -2.985; H 1.257 1.038 -4.085", "run_times": ["ωB97X-D3(BJ) relaxations of a neutral species, with its vibrations, and its single points in four functionals and with spin–orbit coupling, and its ions at that structure, its Hartree–Fock orbitals and its dipole in small fields, in PySCF (14 atoms): 689 s on 8 vCPUs (Intel Xeon).", "ωB97X-D3(BJ) single points of a neutral and its cation, with the neutral's Hartree–Fock orbitals and G0W0 levels, in PySCF (14 atoms): 69 s on 4 vCPUs (AMD EPYC)."]}